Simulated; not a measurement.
{"formula": "La2Cu2O2TeSe", "space_group": "P4mm", "property": "Seebeck coefficient against doping and temperature", "of": {"carriers": "electrons"}, "method": {"name": "Boltzmann equation at a constant relaxation time, on HSE06's bands with spin–orbit coupling", "program": "The DFT code and BoltzTraP2 26.3.1", "known_error": "In our only tests with gaps over 1 eV in r²SCAN, on three oxides and TiCoSb, whose gaps reach 2.2 eV, it fell short of all 14 measured coefficients, typically by a third. Our tests had bands that were fitted to HSE06's levels at fewer k-points. Our checks add no k-points between the lines that a note describes, so a value can occasionally be off by several times what they show, above all where many bands cross near an edge, as in a supercell."}, "notes": ["Each mass is that of one parabolic band with as many electrons and the same conductivity or Seebeck coefficient.", "The values without an axis are for grains of all orientations side by side.", "While one sign of carrier conducts, the coefficient depends on how the relaxation time changes with energy, and not on its length. The second set of values has scattering in proportion to the density of states, which in doped crystals missed measurements by more, nearly always falling short, and sometimes had the wrong sign.", "Doping only moves the Fermi level in the static crystal's bands, which is crude at 10²¹ per cm³. Phonon drag and polarons are left out, and whether the crystal can be so doped or so heated isn't calculated.", "The remaining notes are on the crystal's structure and ground state.", "r²SCAN binds monovalent Cu in oxides too weakly against divalent Cu and the metal, by about 0.1 eV for each Cu atom in our test against measurement. So it makes Cu₂O unstable against CuO and Cu, though the real one is stable.", "r²SCAN puts Cu's and Ag's filled d levels too high, so such a compound's gap is typically 0.6 to 1.1 eV too narrow, and can close.", "With spin–orbit coupling a gap in r²SCAN is usually too narrow, so it needn't be nearer the real one than the gap without."], "structure": {"cell": {"a": 4.117, "c": 9.111}, "sites": [["La", "1a", 0, 0, 0], ["La", "1b", 0.5, 0.5, 0.2658], ["Cu", "2c", 0.5, 0, 0.6597], ["O", "2c", 0.5, 0, 0.134], ["Te", "1a", 0, 0, 0.4768], ["Se", "1b", 0.5, 0.5, 0.8172]], "relaxed_in": "r²SCAN", "starting_structure": "a calculated one from the Open Quantum Materials Database"}, "values": {"net_doping_per_cm3": [1e+18, 1e+19, 1e+20, 1e+21], "seebeck_coefficient_microvolt_per_K": {"300 K": [-433, -250, -115, -53], "600 K": [-572, -377, -203, -105], "900 K": [-664, -467, -281, -147]}, "seebeck_coefficient_with_scattering_by_density_of_states_microvolt_per_K": {"300 K": [-338, -154, -59, 24], "600 K": [-461, -268, -110, 7], "900 K": [-540, -344, -162, -23]}, "seebeck_coefficient_by_axis_microvolt_per_K": {"a": {"300 K": [-442, -259, -120, -49], "600 K": [-579, -383, -206, -98], "900 K": [-663, -466, -279, -138]}, "c": {"300 K": [-401, -217, -89, -81], "600 K": [-538, -344, -183, -151], "900 K": [-666, -470, -295, -197]}}, "conductivity_over_relaxation_time_1e18_per_ohm_m_s": {"300 K": [0.059, 0.58, 5.5, 41], "600 K": [0.054, 0.53, 5.1, 38], "900 K": [0.046, 0.46, 4.4, 34]}, "conductivity_over_relaxation_time_by_axis_1e18_per_ohm_m_s": {"a": {"300 K": [0.069, 0.69, 7.0, 54], "600 K": [0.067, 0.67, 6.6, 50], "900 K": [0.058, 0.58, 5.6, 43]}, "c": {"300 K": [0.039, 0.37, 2.5, 15], "600 K": [0.027, 0.26, 2.2, 16], "900 K": [0.021, 0.21, 1.9, 16]}}, "undoped_seebeck_coefficient_microvolt_per_K": {"900 K": null}, "undoped_seebeck_coefficient_with_scattering_by_density_of_states_microvolt_per_K": {"900 K": null}, "undoped_seebeck_coefficient_by_axis_microvolt_per_K": {"a": {"900 K": null}, "c": {"900 K": null}}, "undoped_conductivity_over_relaxation_time_1e18_per_ohm_m_s": {"900 K": null}, "undoped_conductivity_over_relaxation_time_by_axis_1e18_per_ohm_m_s": {"a": {"900 K": null}, "c": {"900 K": null}}, "undoped_carriers_of_each_sign_per_cm3": {"900 K": 92000000000000.0}, "fermi_level_above_the_conduction_band_bottom_eV": {"300 K": [-0.06, 0.01, 0.11, 0.33], "600 K": [-0.19, -0.07, 0.08, 0.3], "900 K": [-0.36, -0.18, 0.01, 0.25]}, "conductivity_mass_in_electron_masses": {"300 K": [0.48, 0.49, 0.51, 0.68], "600 K": [0.53, 0.53, 0.55, 0.73], "900 K": [0.62, 0.62, 0.64, 0.82]}, "seebeck_mass_in_electron_masses": {"300 K": [0.63, 0.68, 0.92, 1.8], "600 K": [0.92, 0.94, 1.1, 1.9], "900 K": [1.2, 1.3, 1.4, 2.0]}, "highest_power_factor_over_relaxation_time_1e10_W_per_m_K2_s": {"300 K": 11, "600 K": 43, "900 K": 75}, "doping_at_that_power_factor_per_cm3": {"300 K": 1e+21, "600 K": 1e+21, "900 K": 1e+21}, "seebeck_coefficient_at_that_power_factor_microvolt_per_K": {"300 K": -53, "600 K": -105, "900 K": -147}, "with_a_coefficient_of_at_least_100_microvolt_per_K": {"highest_power_factor_over_relaxation_time_1e10_W_per_m_K2_s": {"300 K": 7.4}, "doping_at_that_power_factor_per_cm3": {"300 K": 1e+20}, "seebeck_coefficient_at_that_power_factor_microvolt_per_K": {"300 K": -100}}, "gap_of_these_bands_eV": 2.17}, "ground_state": {"method": "r²SCAN", "program": "dft", "energy_above_hull_meV_per_atom": 9, "magnetic_order": "none"}, "notes_on_the_results": {"notes": ["HSE06's levels were calculated at every k-point. A rough fit to them, from r²SCAN's bands, served only to choose the first of those k-points.", "The bands have a gap of 2.17 eV, against a gap of 1.49 eV in r²SCAN with spin–orbit coupling. HSE06 places f bands only roughly, so these results would be unreliable if the narrow f bands of La lay near a band edge, which this calculation doesn't tell.", "Within 0.3 eV of their bottom, the conduction bands have minima at Γ (one valley), at Γ (one valley, 0.06 eV higher) and at a point near k = (0.41, 0.36, 0) (one valley, in one spin–orbit branch, 0.30 eV higher). Here k is in the reciprocal axes of the conventional cell. Valleys with a barrier of under 15 meV between them count as one. Where the coupling parts the spins, a valley that is named for a point may lie beside it. Where two bands cross, the interpolation can make the crossing look like a valley.", "The sums count the calculated bands' states within 1.2 eV of the band edges, with BoltzTraP2's limit on the Fermi function's argument (fd._FD_XMAX) set to 60. For the second set, our script finds the mean squared velocity at each energy in bins of 0.005 meV, on up to eight randomly shifted k-meshes.", "BoltzTraP2 interpolated the bands from 594 k-points that symmetry leaves distinct, and misses further points near the edges by about 1 meV. The crystal's lattice planes lie up to 9.1 Å apart, so each k-point near a band edge was put on a line of 16 across the zone, at right angles to those planes. As a check, the sums were repeated with lines of half as many, and with a Fourier series that is smoother from one line to the next, each time with other random shifts. That changes the given tables of Seebeck coefficients and conductivities by 2% or less, with a coefficient's size taken as at least 86 μV/K and at most 500. Any that it changes by over 5%, or doesn't give, is null, as is an axis's coefficient wherever its conductivity is. So is any mass or power factor that rests on one, or itself changes by over 10%, or whose best doping isn't settled.", "The undoped values hang on the gap, and the coefficient above all on the assumption that electrons and holes have the same relaxation time. At 900 K they hold only for a perfect crystal, since a real one's defects can outnumber so few carriers. At 300 and 600 K so few carriers cross the gap that they aren't given.", "The highest power factor is sought among the dopings of 10¹⁷ to 10²¹ per cm³ that give the coefficient the carriers' own sign, and leave the Fermi level within 0.5 eV of the gap. At 300, 600 and 900 K it is still rising at one of those limits. At 300 K its coefficient is under 100 μV/K in size, so the carriers' own conduction of heat would leave a poor thermoelectric."]}, "run_times": {"this_property": ["r²SCAN+SOC single point with band energies, 4 runs (8 atoms, 64 k-points): from 14 s (bands at 32 k-points) to 40 s (bands at 39 k-points) on 16 vCPUs, summing to 85 s.", "r²SCAN+SOC single point with band energies, 2 runs (8 atoms, 64 k-points): 49 s (bands at 19 k-points) and 98 s (bands at 10 k-points) on 4 vCPUs (Intel Xeon).", "Gaussian-process model of a hybrid's correction to the bands, 5 runs: 1 to 3 s each on 4 vCPUs (AMD EPYC), summing to 9 s.", "HSE06+SOC single point with band energies, 4 runs (8 atoms, 32 k-points, light settings): from 55 s (bands at 12 k-points) to 4.0 min (bands at 18 k-points) on 16 vCPUs, summing to 11 min.", "HSE06+SOC single point with band energies, 5 runs (8 atoms, 32 k-points, light settings): from 22 min (bands at 93 k-points) to 32 min (bands at 145 k-points) on 16 vCPUs (Intel Xeon), summing to 2.1 h.", "BoltzTraP2, band interpolation and Boltzmann transport, 3 runs (8 atoms, 14 bands): from 25 s (319 irreducible k-points) to 35 s (594 irreducible k-points) on 4 vCPUs (AMD EPYC), summing to 88 s.", "BoltzTraP2, band interpolation and search for valleys (8 atoms, 14 bands, 147 irreducible k-points): 6 s on 4 vCPUs (AMD EPYC).", "Together these used 38 vCPU-hours."]}}